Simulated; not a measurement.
{"formula": "Ba2AlSbO6", "space_group": "Fm-3m", "property": "refractive index and optical absorption", "method": {"name": "r²SCAN by independent particles, moved to HSE06's gap, without excitons, local fields, phonons or spin–orbit coupling", "program": "dft", "known_error": "In our tests on 54 crystals with direct gaps over 1.2 eV, it missed the refractive index measured below the gap by 3% on average, while Abbe numbers were about a quarter too high, and absorption near the edge was often only half the measured."}, "notes": ["If p, d or f levels of Sb form a band edge, spin–orbit coupling mixes them, which can brighten a weak or forbidden transition, though not one that parity forbids.", "The onsets share the error of HSE06's gap. In our tests on 31 oxides and halides of Zn, Cd, Ga, In, Ge, Sn or Sb, HSE06's gap was nearly always narrower than the measured one, by 0.55 eV on average.", "The remaining notes are on the crystal's structure and ground state.", "The gap in r²SCAN is typically 20 to 30% too narrow, by our tests."], "structure": {"cell": {"a": 7.971}, "sites": [["Ba", "8c", 0.25, 0.25, 0.25], ["Al", "4a", 0, 0, 0], ["Sb", "4b", 0.5, 0.5, 0.5], ["O", "24e", 0.2477, 0, 0]], "relaxed_in": "r²SCAN", "starting_structure": "a calculated one from the Alexandria database"}, "values": {"refractive_index_at_long_wavelengths": 1.97, "electronic_permittivity": 3.89, "refractive_index_at_589_nm": 2.01, "abbe_number": 35, "onset_of_direct_absorption_at_1_per_μm_eV": 3.63, "onset_above_band_gap_eV": 0.36, "onset_of_direct_absorption_at_10_per_μm_eV": 5.57, "direct_absorption_at_589_nm_per_μm": 0, "efficiency_of_an_ideal_solar_cell_0.5_μm_thick_by_direct_absorption_percent": 0.7}, "ground_state": {"method": "r²SCAN", "program": "dft", "energy_above_hull_meV_per_atom": 14, "magnetic_order": "none"}, "notes_on_the_results": {"notes": ["Every transition is moved up by 0.96 eV, which makes the least direct gap 3.27 eV, as in HSE06. That is also its band gap.", "The transition across r²SCAN's least direct gap, at Γ, is forbidden or nearly so: its Kane energy 2|p|²/m is under 0.01 eV. The first transition at that point whose mean Kane energy is 1 eV or more lies 0.35 eV higher.", "Direct absorption that is under 1 per μm, but can still matter in a thick piece, begins at the least direct gap of 3.27 eV.", "Up to 10 eV, the mean ε₂, smoothed, has peaks of 0.98 at 6.1 eV and 5.7 at 9.5 eV.", "The remaining notes are on the crystal's structure and ground state.", "Another structure of this formula, one from our own calculations in space group R-3m, lies 9 meV per atom below the crystal."]}, "run_times": {"this_property": ["HSE06 single point (10 atoms, 4×4×4 k-mesh): 8 s on 16 vCPUs (AMD EPYC).", "r²SCAN single point with independent-particle optics, 2 runs (10 atoms, 5×5×5 k-mesh): 6 s (1 k-point for the optics, 25 empty bands) and 90 s (39 empty bands) on 4 vCPUs (AMD EPYC).", "Together these used 8.5 vCPU-minutes."]}}